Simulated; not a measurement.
{"formula": "Ti3TaCo2", "space_group": "P4/mmm", "property": "magnetic ground state among collinear orders", "method": {"name": "r²SCAN", "program": "dft", "known_error": "On metals of V to Ni other than oxides and halides in our tests, it told rightly whether a magnet has a net moment or is an antiferromagnet in 82 of 96, made strong magnets' net moments 14% too large on average, and gave moments to 13 of 22 that have no magnetic order. Its competing phases and elements may have used any of our builds. Put on one zero, their energies agreed within 0.13 meV per atom in nine of ten, but about one magnetic run in fifty ended in another state."}, "notes": ["The moments are spins alone, and a site's is that within a sphere whose radius is about 0.4 of its atom's shortest bond.", "A label such as Ti1 counts that element's sites, in the structure's order.", "The values with spin–orbit coupling rest on a further run, with no atom moved and the spins started along c. All the others leave it out.", "The polarisation is averaged over about 0.1 eV.", "Moments that are too large can reverse the polarisation's sign, as they do in iron.", "r²SCAN puts the magnetic metals Cr, Fe and Co too low in energy beside many of their compounds, so one that has been made can seem unstable, most of all where that element is among its competing phases.", "In our tests r²SCAN made most magnetic metals' net moments too large, a few by over half. A weak moment can be several times too large, and even a large one may not be real."], "caution": "Some of these results are doubtful; see the notes after them.", "structure": {"cell": {"a": 2.984, "c": 9.944}, "sites": [["Ti", "1a", 0, 0, 0], ["Ti", "2g", 0, 0, 0.3023], ["Ta", "1d", 0.5, 0.5, 0.5], ["Co", "2h", 0.5, 0.5, 0.1513]], "relaxed_in": "r²SCAN", "starting_structure": "a calculated one from the Alexandria database"}, "values": {"magnetic_order": "ferromagnetic", "kind_of_order_is_decided_in_this_method": false, "net_moment_μB_per_formula_unit": 1.59, "magnetisation_T": 0.21, "site_moments_μB": {"Ti1": -0.33, "Ti2": -0.14, "Co": 1.39}, "spin_polarisation_at_fermi_level_percent": 10, "with_spin_orbit": {"sizes_of_spin_moments_μB": {"Ti": {"from": 0.12, "to": 0.32}, "Co": 1.39}, "net_spin_moment_μB_per_formula_unit": 1.7}, "without_it_on_the_same_k_points": {"sizes_of_spin_moments_μB": {"Ti": {"from": 0.12, "to": 0.33}, "Co": 1.39}, "net_spin_moment_μB_per_formula_unit": 1.69}, "list_of_orders": [{"order": "parallel spins", "energy_meV_per_magnetic_atom": 0}, {"order": "spins opposed in none of the Co–Co pairs at 2.98 Å, none at 3.01 Å and all at 6.93 Å", "energy_meV_per_magnetic_atom": 1.2}, {"order": "spins opposed in none of the Co–Co pairs at 2.98 Å, all at 3.01 Å and none at 6.93 Å", "energy_meV_per_magnetic_atom": 38}, {"order": "spins opposed in none of the Co–Co pairs at 2.98 Å, all at 3.01 Å and all at 6.93 Å", "energy_meV_per_magnetic_atom": 40}, {"order": "spins opposed in all of the Co–Co pairs at 2.98 Å, none at 3.01 Å and all at 6.93 Å", "energy_meV_per_magnetic_atom": 98}]}, "ground_state": {"method": "r²SCAN", "program": "dft", "energy_above_hull_meV_per_atom": 27}, "notes_on_the_results": {"notes": ["By their coarse meshes of k-points, the list's energies can be several meV off.", "The magnetic order is undecided, since the lowest states are too close to rank with confidence. One of them has opposed spins and no net moment, and the values are for another. The opposed moments on Ti are too small to count in the order's name, and over 0.5 μB they would make it ferrimagnetic.", "This is the lowest state found from 15 collinear starts. The list's distances and energies, per Co, are from rougher runs with fewer k-points, on the structure relaxed from parallel spins. With the full k-points, and relaxed only where that promised a gain, the best other state lies 1.8 meV per Co higher. The list leaves out further states, from +66 up."]}}